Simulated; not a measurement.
{"material": "amorphous Ta₈₄Si₁₆ oxide", "family": "optical oxide films and glasses", "design": {"base": "Ta", "second": "Si", "second_percent": 16, "third": null, "third_percent": 0, "fourth": null, "fourth_percent": 0}, "nominal_atomic_percent": {"O": 70.76, "Si": 4.68, "Ta": 24.56}, "method": "The learned potential PET-MAD-S 1.6 cooled 6 melts of about 98 atoms (starting temperature 4100 to 4400 K) at 90 to 98 K/ps, with its pressure corrected to DFT's, to 45% of their starting temperature, and then to 300 K in a few ps. r²SCAN+rVV10 then relaxed each glass's atoms and volume at 0 K. Springs kept the hot anions from pairing. So fast a quench leaves more disorder than a real glass has, and the composition may really crystallise or unmix. VASP then calculated the cells in r²SCAN+rVV10 at one k-point, without spin. A learned potential proposes how the ions follow a strain or a field, and directions in which it slides are pinned. That can leave one cell's modulus a fifth too high. The moduli are Voigt's averages, an upper bound. Neighbours are counted within 1.32 times the cation's usual distance to its three nearest anions, and their means are over the cations. The mean bond length averages each kind of bond's median. The formation energy is from the elements' crystals and molecules, with no correction. The electrons' responses are plain r²SCAN's. The spectrum is of independent electrons on a finer mesh, with the empty bands raised by HSE06's shift. Tauc's line is fitted where α is 30,000 to 200,000 per cm, and no gap is given where it ends well below the cells' lowest transitions. The index is at 633 nm, from ε∞ in a finite field, with that spectrum's dispersion.", "check_against_measurements": {"summary": "Against measurements on dense films and bulk glasses of oxides and oxynitrides, this method's mean error, and its root-mean-square error in a change, were: density 1% low and 5% (45 cases); Young's modulus 18% low and 21% (29 cases); index 1% high and 3% (34 cases); dielectric constant κ 3% low and 37% (76 cases); Tauc gap 13% low and 23% (31 cases, and 1 with no value). Over amorphous materials of all sorts, they were 1% high and 2% for 50 bond lengths, and 1% high and 13% for 53 coordination numbers. No formation energy or thermal conductivity was compared.", "properties": {"density": {"bar": "met", "least_change_taken_as_resolved": "12%"}, "Young's modulus": {"bar": "missed, with an error in a change of 21% (23% among films), against a bar of 11% and 64% for predicting no change", "least_change_taken_as_resolved": "26%"}, "refractive index": {"bar": "missed, with an error in a change of 4.1% among films, against a bar of 3.5% and 19% for predicting no change", "least_change_taken_as_resolved": "7%"}, "dielectric constant κ": {"bar": "missed, with an error in a change of 37% (45% among films), against a bar of 15% and 90% for predicting no change", "least_change_taken_as_resolved": "57%"}, "Tauc gap": {"bar": "missed, with an error in a change of 23%, against a bar of 9% and 39% for predicting no change", "least_change_taken_as_resolved": "26%"}, "mean bond length": {"bar": "missed, with an error in a change of 2.7% among films, against a bar of 2% and 22% for predicting no change", "least_change_taken_as_resolved": "4%"}, "mean coordination number": {"bar": "missed, with an error in a change of 13% (15% among films), against a bar of 10% and 69% for predicting no change", "least_change_taken_as_resolved": "17%"}}}, "density_g_per_cm3": {"mean": 6.43, "standard_error": 0.129, "cells": 6}, "youngs_modulus_gpa": {"mean": 79.12, "standard_error": 5.456, "cells": 5}, "refractive_index": {"mean": 1.947, "standard_error": 0.015, "cells": 4}, "static_dielectric_constant": {"mean": 12.91, "standard_error": 0.677, "cells": 4}, "tauc_gap_ev": {"mean": 4.797, "standard_error": 0.048, "cells": 4}, "mean_coordination": {"mean": 5.198, "standard_error": 0.036, "cells": 6}, "mean_bond_length_angstrom": {"mean": 1.9, "standard_error": 0.002, "cells": 6}, "formation_energy_ev_per_atom": {"mean": -3.004, "standard_error": 0.005, "cells": 6}, "neighbours": {"O": {"Si": {"number": 0.269, "median_distance_angstrom": 1.624}, "Ta": {"number": 1.88, "median_distance_angstrom": 1.94}}, "Si": {"O": {"number": 4.0, "median_distance_angstrom": 1.624}}, "Ta": {"O": {"number": 5.431, "median_distance_angstrom": 1.94}}}, "spectrum": {"note": "Near and below the gap it includes the defect states that so fast a quench leaves.", "photon_energy_ev": [3.8, 4.3, 4.8, 5.3, 5.8, 6.3, 6.8, 7.3, 7.8], "epsilon_2": [0.0, 0.0, 0.036, 0.661, 2.409, 4.217, 4.614, 4.508, 4.052]}, "notes_on_the_results": {"remarks": ["Cell 6 gave no elastic constants. They came out unstable, which this method's noise can cause.", "HSE06's highest filled and lowest empty levels at Γ, which may be a defect's, lie 4.75, 4.87, 4.53, 4.83 eV apart in the cells. It puts the six levels on each side of the gap 1.06 eV further apart, on average, than r²SCAN does.", "Tauc's line is fitted to the cells' mean r²SCAN spectrum of independent electrons, raised by that much, where α is 30,000 to 200,000 cm⁻¹. α first reaches 10,000 cm⁻¹ at 4.95 eV and 100,000 cm⁻¹ at 5.40 eV.", "The cells' own indices are 1.905, 1.952, 1.978, 1.954, and those cells' mean density is 6.278 g/cm³."]}, "run_times": ["melt and quench on the learned potential PET-MAD-S 1.6, 6 runs (96 to 99 atoms): 4,028 to 7,555 s each on 4 vCPUs (AMD EPYC, Intel Xeon).", "r²SCAN+rVV10 relaxation in VASP, 6 runs (96 to 99 atoms): 290 to 2,237 s each on 16 vCPUs (AMD EPYC, Intel Xeon).", "r²SCAN response to a field in VASP, 4 runs (96 to 99 atoms): 1,345 to 3,105 s each on 16 vCPUs (AMD EPYC, Intel Xeon).", "r²SCAN response to a field in VASP (again, by damped steps, as the Born charges had missed their sum rule), 3 runs (96 to 99 atoms): 4,048 to 5,493 s each on 16 vCPUs (AMD EPYC).", "r²SCAN+rVV10 force constants in VASP, 4 runs (96 to 99 atoms): 587 to 906 s each on 16 vCPUs (AMD EPYC, Intel Xeon).", "r²SCAN+rVV10 elastic constants in VASP, 5 runs (96 to 99 atoms): 754 to 1,738 s each on 16 vCPUs (AMD EPYC, Intel Xeon).", "HSE06 levels in VASP, 4 runs (96 to 99 atoms): 194 to 277 s each on 16 vCPUs (AMD EPYC, Intel Xeon).", "r²SCAN optical spectrum in VASP, 4 runs (96 to 99 atoms): 544 to 1,237 s each on 16 vCPUs (AMD EPYC, Intel Xeon).", "r²SCAN+rVV10 elastic constants in VASP, with no result: 1,776 s on 16 vCPUs (AMD EPYC)."]}